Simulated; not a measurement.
{"material": "amorphous SiO₂/largely crystalline HfO₂ with an oxide layer of 50% In and 50% Mo", "family": "dipole layers between amorphous silica and largely crystalline hafnia", "design": {"dopant": "Mo", "codopant": "In", "share": 50}, "added_cations_1e14_per_cm2": {"In": 3.63, "Mo": 3.63}, "method": "Learned potentials made this structure. NEP89 quenched the two films, and PET-MAD relaxed them, and then, with every mass set to 25 u, melted the middle of the stack at 5000 K, held it at 3200 K for 4.5 ps, cooled it to 1400 K in 9 ps and then to 100 K, and relaxed it. r²SCAN at 500 eV (PAW, Γ point, dipole correction) then relaxed it for up to 12 steps, towards 0.12 eV/Å. Atoms tagged 0 stayed where the potentials put them, and those tagged 2 moved as one body. The undoped stacks' and crystalline oxides' values were calculated beforehand in the DFT code, with the same PAW files. A threshold shift is the vacuum step of a blank, which is the same stack with a layer of HfO₂, less this stack's.", "check_against_measurements": "This method missed its check: for six elements, differences between mean shifts were 0.32 V off, where 0.25 was allowed and predicting no change gives 0.44. That supports a large change's direction, and not its size. The other quantities are unchecked. No measured shift was compared for In. No measured shift was compared for Mo.", "limits": "There is no silicon channel, gate metal or fixed charge, and the layer was put at the interface by hand. The potentials have no explicit long-range electrostatics. PET-MAD's energies favour large dipoles more than r²SCAN's do, so it probably exaggerates differences between layers. The slab's free faces can set its gap. The melt's height is fixed by an assumed volume for each oxide, which the added thickness mostly repeats.", "note": "This is one small glass. Its step scatters from glass to glass by 0.6 to 1.2 V, depending on the layer, so only the mean of many is a prediction. A state's shares are as the DFT code divides it among the atoms, and another division would give other shares.", "zero_of_the_shifts": "The blank only adds HfO₂ to HfO₂, which should shift nothing, yet its vacuum step lies 0.26 ± 0.05 V from that of the stack with no layer, for an unknown cause. So the zero of these shifts is unsure by about that much, and those from the blank were mostly more negative than the measured ones. This layer's mean shift is negative from the blank and positive from the stack with no layer, so the calculation doesn't show which way it moves a threshold.", "threshold_shift_of_all_cells_V": {"mean": -0.236, "standard_error": 0.079, "cells": 126, "mean_from_the_stack_with_no_layer": 0.022}, "r2SCAN": {"vacuum_step_hafnia_less_silica_eV": -2.016, "slab_gap_eV": 2.552, "highest_filled_state_shares": {"O": 0.95, "Si": 0.03, "Hf": 0.0, "In": 0.02, "Mo": 0.0}, "lowest_empty_state_shares": {"O": 0.36, "Si": 0.01, "Hf": 0.02, "In": 0.06, "Mo": 0.55}, "threshold_shift_V": 0.871, "largest_force_left_eV_per_angstrom": 0.268, "dopants": {"In": {"effective_coordination_number": 4.52, "oxygen_bond_angstrom": 2.102, "share_of_its_oxygens_on_Si": 0.33, "share_of_its_oxygens_on_Hf": 0.56}, "Mo": {"effective_coordination_number": 4.24, "oxygen_bond_angstrom": 1.801, "share_of_its_oxygens_on_Si": 0.18, "share_of_its_oxygens_on_Hf": 0.47}}, "Si_O_Si_bridges": 43, "oxygens_on_one_Si": 10, "O_O_bonds": 0}, "structure_from_the_learned_potentials": {"cell_angstrom": [10.5, 10.5, 30.0], "elements": "O O O O O O O O O Si O O Si Si O Si Si Si O O O O O O O Si O O O O O Si O O O O O O O O O O Si Si Si O Si O O O Si O O O Si Si O O Si Si Si O Si O Si Si O O Si O Si Si O Hf O O Hf Hf Hf O O Hf Hf O O O O Hf O O O O Hf Hf Hf Hf Hf O O O O Hf Hf O O O Hf O Hf O O O Hf Hf O O Hf O O Hf O Hf O O O Hf Hf O O O O O O Hf O O O O O O O O O O O In O O Mo O In O O O Mo O Mo O O In In O O O O O O O O Mo", "tags": "01101110110101000101001000100111001000011100110111111101000100000100111121112212122111121122111111222112222212221121222222121221111122122212111111111111111111111111111111", "positions_angstrom": [[2.528, 2.356, 7.846], [2.656, 8.2, 11.038], [9.621, 0.03, 10.896], [9.384, 2.866, 5.573], [3.965, 2.27, 10.097], [0.263, 4.373, 11.857], [0.135, 1.83, 12.583], [5.701, 1.542, 8.231], [2.954, 0.296, 11.399], [1.64, 8.31, 9.791], [9.777, 0.232, 5.843], [4.793, 9.242, 10.111], [1.121, 2.605, 8.62], [9.568, 0.652, 12.398], [4.651, 5.591, 5.303], [5.046, 5.304, 8.457], [5.757, 1.38, 6.618], [10.239, 9.647, 9.704], [10.267, 6.33, 7.658], [8.067, 1.219, 12.611], [6.161, 8.542, 7.961], [0.676, 4.146, 8.463], [2.115, 8.128, 17.143], [8.3, 8.687, 6.291], [2.06, 7.514, 8.444], [2.782, 2.344, 6.227], [1.348, 9.89, 9.381], [6.246, 7.569, 5.518], [6.214, 5.723, 7.426], [9.809, 10.068, 13.574], [7.586, 8.641, 13.884], [9.269, 4.93, 11.49], [2.756, 3.814, 5.539], [6.211, 10.37, 6.144], [6.449, 2.03, 10.733], [10.495, 1.789, 7.778], [9.468, 9.701, 8.297], [2.093, 6.323, 6.134], [4.251, 1.66, 6.005], [0.054, 8.085, 10.201], [1.331, 2.053, 10.1], [7.0, 7.867, 10.432], [6.706, 8.83, 6.464], [8.045, 3.649, 6.159], [3.752, 9.385, 11.343], [6.264, 2.872, 13.332], [3.29, 5.213, 6.122], [9.917, 8.301, 15.331], [8.214, 3.704, 11.714], [4.879, 6.647, 9.369], [2.711, 1.813, 10.945], [5.609, 4.041, 9.281], [3.979, 1.192, 14.012], [8.867, 6.144, 12.414], [1.117, 7.121, 7.173], [7.249, 2.49, 12.044], [1.428, 1.684, 5.578], [7.371, 4.934, 5.331], [9.78, 4.975, 8.425], [0.987, 3.197, 12.671], [6.162, 5.963, 5.82], [6.855, 2.518, 6.183], [9.676, 9.382, 6.726], [8.59, 4.231, 7.599], [10.389, 1.69, 6.147], [5.744, 8.057, 9.463], [3.717, 4.89, 7.652], [0.492, 8.458, 6.481], [8.769, 9.359, 14.638], [9.245, 5.259, 9.903], [5.445, 2.456, 9.54], [9.498, 7.159, 16.508], [3.431, 8.949, 24.697], [3.849, 1.739, 17.72], [10.344, 0.051, 20.978], [6.974, 5.292, 21.067], [1.682, 2.548, 24.267], [1.682, 7.797, 24.264], [8.716, 6.615, 20.556], [6.934, 6.508, 24.633], [5.645, 5.378, 18.774], [3.431, 5.133, 23.166], [5.182, 7.796, 24.265], [2.29, 4.071, 16.658], [2.205, 1.533, 16.183], [3.778, 10.278, 16.441], [7.542, 2.459, 15.994], [10.435, 10.384, 23.166], [10.424, 5.255, 21.01], [4.46, 9.252, 12.804], [10.43, 3.699, 24.69], [5.18, 9.264, 22.877], [1.675, 1.119, 20.504], [6.874, 3.891, 19.473], [1.727, 6.494, 20.541], [9.075, 1.304, 17.066], [3.512, 9.014, 18.357], [1.329, 5.477, 18.85], [10.433, 6.51, 24.633], [3.433, 1.259, 24.639], [1.682, 4.013, 22.875], [5.355, 1.163, 20.553], [10.326, 9.393, 19.103], [8.684, 9.268, 22.873], [1.684, 1.286, 22.685], [8.685, 6.538, 22.679], [8.682, 2.546, 24.26], [10.433, 8.951, 24.691], [8.641, 1.371, 20.526], [6.929, 3.697, 24.686], [5.178, 1.285, 22.679], [6.933, 1.258, 24.63], [6.578, 6.87, 17.803], [10.318, 4.093, 19.16], [5.182, 6.536, 22.681], [9.729, 7.898, 17.933], [5.18, 2.547, 24.26], [8.681, 4.016, 22.872], [8.687, 1.288, 22.677], [10.431, 5.132, 23.165], [1.684, 6.535, 22.681], [6.932, 10.381, 23.164], [5.298, 2.606, 18.983], [3.432, 3.7, 24.692], [0.185, 0.043, 17.355], [6.931, 5.133, 23.164], [3.432, 10.382, 23.17], [8.75, 0.167, 18.886], [10.495, 2.512, 20.384], [7.175, 7.531, 19.665], [3.337, 5.346, 21.08], [3.494, 0.453, 21.137], [1.685, 9.261, 22.873], [8.683, 7.8, 24.261], [6.942, 2.565, 20.95], [3.432, 6.508, 24.636], [10.432, 1.258, 24.636], [5.179, 4.014, 22.87], [10.45, 7.775, 20.443], [6.932, 8.949, 24.69], [3.341, 7.688, 19.92], [5.102, 8.064, 17.782], [8.607, 5.223, 19.036], [2.483, 2.196, 19.048], [8.384, 2.665, 18.793], [1.116, 9.549, 15.905], [10.442, 5.891, 16.308], [1.205, 3.669, 14.217], [1.129, 2.876, 15.89], [1.782, 9.954, 19.31], [1.909, 6.082, 16.789], [5.612, 5.786, 16.101], [8.408, 10.327, 15.876], [3.096, 6.277, 14.95], [3.988, 10.068, 14.533], [7.935, 6.901, 16.363], [6.115, 2.113, 15.029], [4.59, 0.209, 18.824], [0.013, 3.016, 17.459], [5.07, 6.469, 20.526], [7.274, 7.363, 12.352], [2.487, 2.845, 12.175], [4.832, 2.686, 16.12], [5.006, 8.38, 15.111], [5.584, 6.315, 13.225], [10.176, 1.874, 15.387], [6.94, 0.049, 20.994], [6.073, 0.396, 14.998], [2.291, 9.533, 14.276], [4.824, 6.653, 14.798]]}, "structure_after_r2SCAN": {"cell_angstrom": [10.5, 10.5, 30.0], "elements": "O O O O O O O O O Si O O Si Si O Si Si Si O O O O O O O Si O O O O O Si O O O O O O O O O O Si Si Si O Si O O O Si O O O Si Si O O Si Si Si O Si O Si Si O O Si O Si Si O Hf O O Hf Hf Hf O O Hf Hf O O O O Hf O O O O Hf Hf Hf Hf Hf O O O O Hf Hf O O O Hf O Hf O O O Hf Hf O O Hf O O Hf O Hf O O O Hf Hf O O O O O O Hf O O O O O O O O O O O In O O Mo O In O O O Mo O Mo O O In In O O O O O O O O Mo", "tags": "01101110110101000101001000100111001000011100110111111101000100000100111121112212122111121122111111222112222212221121222222121221111122122212111111111111111111111111111111", "positions_angstrom": [[2.528, 2.356, 7.846], [2.655, 8.168, 11.025], [9.568, 0.028, 10.832], [9.384, 2.866, 5.573], [3.973, 2.262, 10.103], [0.252, 4.223, 11.907], [0.133, 1.658, 12.607], [5.701, 1.542, 8.231], [2.989, 0.253, 11.386], [1.634, 8.298, 9.791], [9.777, 0.232, 5.843], [4.833, 9.209, 10.139], [1.121, 2.605, 8.62], [9.52, 0.528, 12.372], [4.651, 5.591, 5.303], [5.046, 5.304, 8.457], [5.757, 1.38, 6.618], [10.237, 9.628, 9.692], [10.267, 6.33, 7.658], [8.041, 1.136, 12.615], [6.161, 8.542, 7.961], [0.676, 4.146, 8.463], [2.525, 7.647, 16.988], [8.3, 8.687, 6.291], [2.06, 7.514, 8.444], [2.782, 2.344, 6.227], [1.346, 9.879, 9.389], [6.246, 7.569, 5.518], [6.214, 5.723, 7.426], [9.698, 9.828, 13.42], [7.54, 8.313, 13.894], [9.288, 4.821, 11.511], [2.756, 3.814, 5.539], [6.211, 10.37, 6.144], [6.453, 2.001, 10.717], [10.495, 1.789, 7.778], [9.468, 9.701, 8.297], [2.093, 6.323, 6.134], [4.251, 1.66, 6.005], [0.048, 8.073, 10.198], [1.343, 2.033, 10.095], [7.044, 7.812, 10.372], [6.706, 8.83, 6.464], [8.045, 3.649, 6.159], [3.76, 9.332, 11.338], [6.211, 2.701, 13.343], [3.29, 5.213, 6.122], [10.006, 7.949, 15.06], [8.191, 3.636, 11.764], [4.871, 6.642, 9.371], [2.724, 1.768, 10.932], [5.607, 4.042, 9.289], [3.882, 1.008, 14.07], [8.913, 6.048, 12.43], [1.117, 7.121, 7.173], [7.222, 2.412, 12.058], [1.428, 1.684, 5.578], [7.371, 4.934, 5.331], [9.78, 4.975, 8.425], [0.976, 3.029, 12.687], [6.162, 5.963, 5.82], [6.855, 2.518, 6.183], [9.676, 9.382, 6.726], [8.59, 4.231, 7.599], [10.389, 1.69, 6.147], [5.758, 8.034, 9.448], [3.717, 4.89, 7.652], [0.492, 8.458, 6.481], [8.802, 9.022, 14.52], [9.267, 5.178, 9.929], [5.446, 2.455, 9.537], [9.764, 6.736, 16.21], [3.366, 8.509, 24.634], [3.662, 1.57, 17.661], [10.241, -0.452, 20.904], [6.922, 4.992, 20.96], [1.616, 2.109, 24.203], [1.617, 7.358, 24.201], [8.803, 6.042, 20.498], [6.868, 6.068, 24.57], [5.859, 5.183, 18.674], [3.366, 4.694, 23.103], [5.117, 7.357, 24.202], [2.382, 3.523, 16.812], [2.114, 1.171, 16.16], [3.794, 10.035, 16.482], [7.588, 2.085, 15.858], [10.37, 9.944, 23.103], [10.494, 4.81, 20.975], [4.418, 9.134, 12.811], [10.364, 3.259, 24.627], [5.115, 8.824, 22.814], [1.58, 0.576, 20.422], [6.864, 3.448, 19.356], [1.742, 6.14, 20.472], [9.025, 0.87, 17.033], [3.642, 8.704, 18.308], [1.39, 5.102, 18.794], [10.367, 6.07, 24.57], [3.368, 0.819, 24.576], [1.617, 3.573, 22.812], [5.245, 0.865, 20.503], [10.189, 8.859, 19.033], [8.619, 8.828, 22.81], [1.619, 0.846, 22.622], [8.62, 6.099, 22.616], [8.616, 2.107, 24.196], [10.368, 8.511, 24.628], [8.528, 0.872, 20.42], [6.864, 3.258, 24.623], [5.113, 0.845, 22.616], [6.868, 0.818, 24.567], [6.798, 6.666, 17.71], [10.525, 3.598, 19.156], [5.116, 6.096, 22.618], [10.345, 7.563, 17.506], [5.115, 2.108, 24.197], [8.616, 3.576, 22.808], [8.622, 0.848, 22.614], [10.366, 4.693, 23.101], [1.619, 6.095, 22.618], [6.867, 9.941, 23.101], [5.099, 2.441, 19.034], [3.367, 3.26, 24.629], [0.17, -0.266, 17.396], [6.866, 4.693, 23.101], [3.367, 9.942, 23.107], [8.65, -0.363, 18.809], [10.363, 1.997, 20.336], [8.013, 7.296, 19.219], [3.271, 4.848, 21.017], [3.42, -0.001, 21.069], [1.62, 8.822, 22.81], [8.618, 7.36, 24.198], [6.915, 2.221, 20.9], [3.366, 6.068, 24.573], [10.367, 0.818, 24.573], [5.114, 3.574, 22.807], [10.502, 7.286, 20.354], [6.867, 8.509, 24.627], [3.394, 7.262, 19.849], [5.417, 7.96, 18.014], [8.75, 4.572, 19.064], [2.248, 1.842, 19.059], [8.141, 2.038, 18.647], [1.136, 9.008, 16.112], [10.714, 5.484, 15.964], [1.173, 3.415, 14.267], [1.042, 2.52, 15.858], [1.712, 9.403, 19.234], [2.107, 5.59, 16.74], [5.796, 5.658, 16.029], [8.436, 9.899, 15.826], [3.241, 5.717, 14.874], [3.902, 9.864, 14.544], [8.219, 6.473, 16.338], [6.1, 1.806, 14.982], [4.475, 0.045, 18.776], [-0.151, 2.701, 17.374], [4.954, 5.92, 20.442], [7.276, 7.187, 12.248], [2.486, 2.738, 12.204], [4.889, 2.376, 16.159], [4.829, 8.093, 15.091], [5.605, 6.119, 13.113], [10.179, 1.473, 15.34], [6.801, -0.323, 20.911], [6.039, 0.089, 14.888], [2.218, 9.331, 14.392], [4.876, 6.376, 14.712]]}, "run_times": ["melt and quench of 2 cells with the learned potential PET-MAD, 64 runs (170 atoms): 1,964 to 9,350 s each on 4 vCPUs (AMD EPYC, Intel Xeon).", "r²SCAN relaxation, 128 runs (170 atoms): 116 to 1,309 s each on 16 vCPUs (AMD EPYC, Intel Xeon).", "HSE06 single point, 4 runs (170 atoms): 805 to 995 s each on 16 vCPUs (Intel Xeon)."]}